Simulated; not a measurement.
{"formula": "Y2GaSe", "space_group": "Cmcm", "property": "plasma frequency and Fermi velocity", "method": {"name": "r²SCAN", "program": "The DFT code and BoltzTraP2 26.3.1", "known_error": "In our tests on 28 metals, its plasma frequencies missed the measured ones by 13% in the median and were mostly too high, most of all in the magnets Fe and FeSn, at 1.7 and 2.6 times the measured."}, "notes": ["BoltzTraP2 interpolated the bands from 472 irreducible k-points. The sums over the Fermi surface are at 300 K, without spin–orbit coupling. The plasma frequency is Drude's, unscreened. All electrons are taken to have one mean free path λ, which isn't calculated. Correlations that make electrons heavier are left out."], "values": {"plasma_frequency_eV": 3.09, "rms_fermi_velocity_1e5_m_per_s": 4.75, "resistivity_times_mean_free_path_1e-16_ohm_m2": 25.6, "lowest_plasma_frequency_eV": 2.39, "highest_plasma_frequency_eV": 3.9, "resistivity_times_mean_free_path_along_best_axis_1e-16_ohm_m2": 16.6, "resistivity_times_mean_free_path_along_worst_axis_1e-16_ohm_m2": 41.6}, "structure": {"cell": {"a": 4.238, "b": 22.294, "c": 4.04}, "sites": [["Y", "4c", 0, 0.0654, 0.25], ["Y", "4c", 0, 0.3224, 0.25], ["Ga", "4c", 0, 0.461, 0.25], ["Se", "4c", 0, 0.1926, 0.25]], "relaxed_in": "r²SCAN", "starting_structure": "a calculated one from the Alexandria database"}, "ground_state": {"method": "r²SCAN", "program": "dft", "energy_above_hull_meV_per_atom": 0, "magnetic_order": "none"}, "notes_on_the_results": {"notes": ["The plasma frequency is 3.90 eV along c, 2.77 along b and 2.39 along a, with a root mean square of 3.09. On their own k-mesh, these sums have 0.39 states per eV and atom at the Fermi level.", "The resistivity times λ is 16.6 × 10⁻¹⁶ Ω m² along c, 30.4 along b and 41.6 along a, with a harmonic mean of 25.6."]}, "run_times": {"this_property": ["r²SCAN single point with band energies (8 atoms, 270 k-points, bands at 96 k-points): 23 s on 4 vCPUs (AMD EPYC).", "r²SCAN single point with band energies, 4 runs (8 atoms, 270 k-points): from 10 s (bands at 194 k-points) to 16 s (bands at 320 k-points) on 16 vCPUs (AMD EPYC), summing to 55 s.", "BoltzTraP2, band interpolation and Boltzmann transport, 3 runs (8 atoms, 6 bands): from 3 s (96 irreducible k-points) to 8 s (194 irreducible k-points) on 4 vCPUs (Intel Xeon), summing to 15 s.", "Together these used 17 vCPU-minutes."]}}